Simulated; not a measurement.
{"material": "Ag₃Sn with Fe on 9 of 18 Ag sites and Al on 2 of 6 Sn sites", "family": "alloyed compounds of solder joints and wire bonds", "design": {"compound": "Ag3Sn", "pad_additive": "Fe", "pad_percent": 50, "solder_additive": "Al", "solder_percent": 30}, "formula": "Ag9Fe9Sn4Al2", "started_from": "a measured structure of the plain compound (Fairhurst and Cohen, Acta Crystallographica B, 1972; Crystallography Open Database 9011118)", "space_group_of_that_start": "Pmmn", "method": "r²SCAN, at 0 K, with the cell and atoms relaxed and without spin–orbit coupling", "check_against_measurements": {"summary": "For plain compounds the change of volume passed its check against diffraction, where differences between two missed by 1.6 percentage points (root mean square, 106 crystals), or 2.1 for those of Fe and Co (19). So did an additive's effect on it in alloys without Fe or Co, missing by 0.8 in 10 series. The heat was compared with calorimetry on 52 crystals, and on 11 additions, whose effects it missed by 3.7 kJ for each mole of atoms, against a bar of 2.5, and the energy above rivals is unchecked.", "properties": {"change of volume": {"bar": "missed, with an error in an additive's effect of 1.01 percentage points in alloys with Fe or Co, the only ones that missed, against a bar of 1 and 1.7 for predicting no change", "least_change_taken_as_resolved": "2.2 percentage points"}, "heat of reaction": {"bar": "missed, with an error in a change of 11 kJ for each mole of atoms, against a bar of 8 and 27 for predicting no change", "least_change_taken_as_resolved": "11.1 kJ/mol of atoms"}}}, "warnings": "The compound is in the lowest of the ordered structures that were tried, which isn't always the one that is known, and it may form only when hot or under pressure. Most measured compounds of Cu, Ni, Fe and Co give out more heat than is calculated, so a positive heat needn't mean that one doesn't form. The rivals are the elements and a list of binary compounds, calculated in the same way, with no solid solutions or ternary compounds. Phonons aren't tested.", "volume_change_on_forming_from_the_solid_elements_percent": -4.55, "heat_of_formation_kJ_per_mole_of_atoms": 9.53, "energy_above_its_rivals_kJ_per_mole_of_atoms": 14.75, "rivals_lowest_mixture_by_shares_of_the_atoms": {"Fe": 0.125, "Sn": 0.042, "Ag3Sn": 0.5, "Fe3Al": 0.333}, "largest_move_of_an_atom_on_relaxing_angstrom": 0.73, "largest_strain_of_the_cells_shape_percent": 7.7, "passes_the_test_of_stability": false, "test_of_stability": "On relaxing, no atom moves by over 0.6 Å and the cell's shape strains by at most 12%. The crystal also lies at most 5 kJ for each mole of atoms above its rivals, or, if the compound without additives already lies above its own rivals, at most 5 kJ more than that.", "volume_cubic_angstrom_per_atom": 16.049, "density_g_per_cm3": 8.632, "structure_before_relaxing": {"cell_angstrom": [[6.6295, 0.0, 0.0], [3.0464, 6.5114, 0.0], [0.5367, 1.4822, 8.5409]], "symbols": ["Ag", "Ag", "Ag", "Ag", "Ag", "Ag", "Sn", "Sn", "Ag", "Fe", "Fe", "Fe", "Fe", "Fe", "Al", "Sn", "Fe", "Fe", "Fe", "Ag", "Fe", "Ag", "Sn", "Al"], "fractional_positions": [[0.88513, 0.05743, 0.94257], [0.11487, 0.44257, 0.05743], [0.30793, 0.72103, 0.02897], [0.35873, 0.44563, 0.30437], [0.4746, 0.3877, 0.8623], [0.5254, 0.1123, 0.1377], [0.72087, 0.38957, 0.11043], [0.27913, 0.11043, 0.88957], [0.5518, 0.7241, 0.2759], [0.78153, 0.10923, 0.39077], [0.9746, 0.3877, 0.3623], [0.0254, 0.1123, 0.6377], [0.14127, 0.05437, 0.19563], [0.19207, 0.77897, 0.47103], [0.38753, 0.05623, 0.44377], [0.9458, 0.7771, 0.2229], [0.21847, 0.39077, 0.60923], [0.4482, 0.7759, 0.7241], [0.64127, 0.05437, 0.69563], [0.69207, 0.77897, 0.97103], [0.80793, 0.72103, 0.52897], [0.85873, 0.44563, 0.80437], [0.0542, 0.7229, 0.7771], [0.61247, 0.44377, 0.55623]]}, "structure_after_relaxing": {"cell_angstrom": [[6.616, -0.3065, -0.1894], [2.7451, 6.2634, -0.2063], [0.225, 1.2745, 9.0783]], "symbols": ["Ag", "Ag", "Ag", "Ag", "Ag", "Ag", "Sn", "Sn", "Ag", "Fe", "Fe", "Fe", "Fe", "Fe", "Al", "Sn", "Fe", "Fe", "Fe", "Ag", "Fe", "Ag", "Sn", "Al"], "fractional_positions": [[0.88321, 0.06584, 0.95249], [0.1104, 0.42728, 0.04136], [0.30157, 0.7623, 0.06282], [0.35255, 0.42329, 0.30665], [0.48748, 0.41666, 0.8606], [0.49638, 0.08772, 0.12866], [0.72524, 0.3859, 0.14785], [0.29598, 0.09993, 0.83759], [0.54269, 0.73542, 0.32468], [0.77074, 0.09866, 0.40433], [0.98283, 0.39286, 0.41012], [0.01378, 0.09483, 0.59206], [0.09848, 0.07924, 0.267], [0.18869, 0.76798, 0.47745], [0.37583, 0.0702, 0.46475], [0.93812, 0.76794, 0.23564], [0.23978, 0.40581, 0.60289], [0.45909, 0.77799, 0.66576], [0.65447, 0.05372, 0.67024], [0.69059, 0.75034, 0.93357], [0.81996, 0.74408, 0.53814], [0.8795, 0.42206, 0.75933], [0.07548, 0.73919, 0.77077], [0.6171, 0.43074, 0.54528]]}, "additives_sites": "One ordered arrangement, the lowest that the learned potential PET-MAD found on relaxing candidates. It also gave the starting volume.", "moments_from_a_parallel_start_bohr_magnetons": [-0.0, -0.0, 0.0, 0.0, -0.0, -0.0, -0.02, -0.04, 0.0, 2.77, 2.82, 2.76, 2.84, 2.83, -0.09, -0.03, 2.82, 2.73, 2.84, -0.0, 2.87, 0.0, -0.03, -0.11], "run_times": ["search of arrangements with the learned potential PET-MAD (24 atoms): 509 s on 16 vCPUs (AMD EPYC).", "r²SCAN relaxation of the cell, 2 runs (24 atoms): 1,360 to 5,013 s each on 16 vCPUs (AMD EPYC, Intel Xeon).", "r²SCAN relaxation of the cell, 5 runs (24 atoms): 2,943 to 5,455 s each on 60 vCPUs (Intel Xeon)."]}